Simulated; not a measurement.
{"formula": "C16H16CdN6O8", "space_group": "P-1", "property": "spin–orbit splittings at the band edges", "method": {"name": "r²SCAN with spin–orbit coupling", "program": "dft", "known_error": "In our tests on 11 semiconductors with no atom heavier than tellurium, r²SCAN's split-off energies were typically 5% under the measured ones (in Carrier and Wei, arXiv:cond-mat/0403409), while its gaps are usually too narrow, and its spin splittings have had only one test against measurement (Sakano et al., arXiv:1205.3005)."}, "notes": ["The bands, and so the gap, were made self-consistent with spin–orbit coupling, with no atom moved.", "The crystal has an inversion, which with time reversal keeps every level twofold, so no band's spins are split.", "Coordinates of k are in the reciprocal axes of the conventional cell.", "The remaining notes are on the crystal's structure and ground state.", "The gap in r²SCAN+rVV10 is typically 20 to 30% too narrow, by our tests."], "structure": {"cell": {"a": 7.107, "b": 7.577, "c": 8.949, "alpha": 80.71, "beta": 80.33, "gamma": 64.88}, "sites": [["Cd", "1a", 0, 0, 0], ["C", "2i", 0.0873, 0.6775, 0.7682], ["C", "2i", 0.1607, 0.4947, 0.7148], ["C", "2i", 0.2473, 0.5431, 0.9877], ["C", "2i", 0.281, 0.3303, 0.8052], ["C", "2i", 0.3243, 0.3564, 0.9441], ["C", "2i", 0.3537, 0.1215, 0.7753], ["C", "2i", 0.4598, 0.8347, 0.4795], ["C", "2i", 0.4625, 0.1524, 0.3756], ["O", "2i", 0.0204, 0.1733, 0.6005], ["O", "2i", 0.1983, 0.8523, 0.2036], ["O", "2i", 0.2729, 0.5787, 0.349], ["O", "2i", 0.3076, 0.0112, 0.8806], ["N", "2i", 0.1282, 0.7018, 0.9023], ["N", "2i", 0.1487, 0.7508, 0.3195], ["N", "2i", 0.4712, 0.0529, 0.648], ["H", "2i", 0.0069, 0.1903, 0.2983], ["H", "2i", 0.1215, 0.4843, 0.6057], ["H", "2i", 0.2818, 0.5677, 0.0938], ["H", "2i", 0.2889, 0.8986, 0.4939], ["H", "2i", 0.2918, 0.2234, 0.3859], ["H", "2i", 0.4195, 0.2319, 0.0163], ["H", "2i", 0.4742, 0.7762, 0.7218], ["H", "2i", 0.483, 0.3173, 0.5425]], "relaxed_in": "r²SCAN+rVV10", "starting_structure": "a measured one from the Crystallography Open Database"}, "values": {"r²SCAN_gap_without_the_coupling_eV": 3.2, "r²SCAN_gap_with_the_coupling_eV": 3.2, "valence_top_at": "zone-boundary point k = (0.5, 0.5, 0.5)", "conduction_bottom_at": "zone-boundary point k = (0, 0, 0.5)", "valence_spin_splitting_meV": 0, "valence_spin_splitting_coefficient_α_eV_Å": 0, "conduction_spin_splitting_meV": 0, "conduction_spin_splitting_coefficient_α_eV_Å": 0}, "ground_state": {"method": "r²SCAN+rVV10", "program": "dft", "energy_above_hull_meV_per_atom": 371, "magnetic_order": "none"}, "notes_on_the_results": {"notes": ["Without the coupling, the valence edge at the zone-boundary point k = (0.5, 0.5, 0.5) has three levels within 191 meV. With it, the second pair of levels there lies 131 meV lower than the first, and the third 191 meV lower. The closest fit to one threefold level has a split-off energy of under 1 meV. That doesn't count as a value, since unrelated levels can fit so small an energy by chance.", "Without the coupling, the conduction edge isn't a threefold level that lies clear of the other bands, so it gets no split-off energy."]}, "run_times": {"this_property": ["r²SCAN single point, 2 runs (47 atoms): 7 s (24 k-points) and 18 s (100 k-points) on 16 vCPUs (AMD EPYC).", "r²SCAN single point with band energies, 2 runs (47 atoms, 24 k-points): 14 s (bands at 45 k-points) and 25 s (bands at 91 k-points) on 16 vCPUs (AMD EPYC).", "r²SCAN+SOC single point with band energies (47 atoms, 24 k-points, with a search for the band edges over many further k-points): 30 s on 16 vCPUs (AMD EPYC).", "Together these used 25 vCPU-minutes."]}}